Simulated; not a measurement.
{"formula": "Sr3Ga3Ge2SbO14", "space_group": "P321", "property": "infrared spectrum", "method": {"name": "r²SCAN, from the harmonic vibrations at Γ and the Born charges", "program": "dft", "known_error": "In our tests of r²SCAN on 200 measured infrared and Raman lines of 41 crystals, half of the frequencies were within 1.6% and nine in ten within 7%, soft ones worst, but no intensity was compared with a measurement."}, "notes": ["By symmetry, the optical modes are 10A1, seen in Raman spectra alone; 12A2, seen in infrared spectra alone; and 22E, seen in both Raman and infrared spectra.", "Only a few kinds of bond are examined in naming a mode's motion, so it may also stretch others.", "The lines are at their harmonic, transverse frequencies. Stability away from Γ wasn't calculated. Intensities are areas, averaged over directions and for a mole of the formula as it's written. A relative one has the largest as 100, and is null where symmetry forbids the line. Brackets give the direction of the field that is absorbed. Only the main shares of the kinetic energy are given.", "The values leave out spin–orbit coupling.", "The remaining notes are on the crystal's structure and ground state.", "The gap in r²SCAN is typically 20 to 30% too narrow, by our tests."], "values": {"infrared_active_lines": 34, "strongest_line_cm-1": 639, "its_intensity_km_per_mol": 1864, "total_intensity_km_per_mol": 12987, "highest_polar_longitudinal_frequency_cm-1": 831, "lines": [{"frequency_cm-1": 49, "symmetry": "A2 (∥ c)", "relative_intensity": 8, "raman_active": false, "kinetic_energy": "O 67%, Sr 25%"}, {"frequency_cm-1": 98, "symmetry": "E (⊥ c)", "relative_intensity": 3, "raman_active": true, "kinetic_energy": "Sr 42%, Ga 28%, O 18%"}, {"frequency_cm-1": 101, "symmetry": "A2 (∥ c)", "relative_intensity": 3, "raman_active": false, "kinetic_energy": "O 43%, Sb 24%"}, {"frequency_cm-1": 110, "symmetry": "E (⊥ c)", "relative_intensity": 2, "raman_active": true, "kinetic_energy": "Sr 40%, Ga 23%, Sb 18%"}, {"frequency_cm-1": 118, "symmetry": "E (⊥ c)", "relative_intensity": 8, "raman_active": true, "kinetic_energy": "Sr 82%"}, {"frequency_cm-1": 124, "symmetry": "A1", "relative_intensity": null, "raman_active": true, "kinetic_energy": "Sr 80%"}, {"frequency_cm-1": 127, "symmetry": "E (⊥ c)", "relative_intensity": 4, "raman_active": true, "kinetic_energy": "Sr 34%, Ge 25%, O 23%"}, {"frequency_cm-1": 137, "symmetry": "A2 (∥ c)", "relative_intensity": 2, "raman_active": false, "kinetic_energy": "Sr 77%, Ga 17%"}, {"frequency_cm-1": 153, "symmetry": "E (⊥ c)", "relative_intensity": 18, "raman_active": true, "kinetic_energy": "O 47%, Sr 19%, Sb 19%"}, {"frequency_cm-1": 164, "symmetry": "A1", "relative_intensity": null, "raman_active": true, "kinetic_energy": "Ge 60%, O 32%"}, {"frequency_cm-1": 174, "symmetry": "A2 (∥ c)", "relative_intensity": 4, "raman_active": false, "kinetic_energy": "O 52%, Ga 26%, Sr 16%"}, {"frequency_cm-1": 177, "symmetry": "E (⊥ c)", "relative_intensity": 18, "raman_active": true, "kinetic_energy": "O 35%, Sr 29%, Ge 23%"}, {"frequency_cm-1": 188, "symmetry": "E (⊥ c)", "relative_intensity": 12, "raman_active": true, "kinetic_energy": "O 50%, Sr 17%"}, {"frequency_cm-1": 197, "symmetry": "A1", "relative_intensity": null, "raman_active": true, "kinetic_energy": "Ga 47%, O 40%"}, {"frequency_cm-1": 201, "symmetry": "A2 (∥ c)", "relative_intensity": 9, "raman_active": false, "kinetic_energy": "Ge 35%, Ga 30%, Sr 19%"}, {"frequency_cm-1": 225, "symmetry": "E (⊥ c)", "relative_intensity": 9, "raman_active": true, "kinetic_energy": "Ga 66%, O 29%"}, {"frequency_cm-1": 227, "symmetry": "A1", "relative_intensity": null, "raman_active": true, "kinetic_energy": "O 89%"}, {"frequency_cm-1": 243, "symmetry": "A2 (∥ c)", "relative_intensity": 2, "raman_active": false, "kinetic_energy": "O 43%, Ga 32%, Sr 22%"}, {"frequency_cm-1": 246, "symmetry": "E (⊥ c)", "relative_intensity": 17, "raman_active": true, "kinetic_energy": "O 78%, Ga 18%"}, {"frequency_cm-1": 271, "symmetry": "E (⊥ c)", "relative_intensity": 12, "raman_active": true, "kinetic_energy": "O 74%, Ga 19%"}, {"frequency_cm-1": 289, "symmetry": "E (⊥ c)", "relative_intensity": 3, "raman_active": true, "kinetic_energy": "O 81%"}, {"frequency_cm-1": 304, "symmetry": "E (⊥ c)", "relative_intensity": 17, "raman_active": true, "kinetic_energy": "O 61%, Sb 20%"}, {"frequency_cm-1": 323, "symmetry": "A2 (∥ c)", "relative_intensity": 20, "raman_active": false, "kinetic_energy": "Sb 51%, O 24%, Ga 22%"}, {"frequency_cm-1": 332, "symmetry": "A1", "relative_intensity": null, "raman_active": true, "kinetic_energy": "O 74%, Ga 23%"}, {"frequency_cm-1": 336, "symmetry": "E (⊥ c)", "relative_intensity": 51, "raman_active": true, "kinetic_energy": "O 74%, Ge 21%"}, {"frequency_cm-1": 371, "symmetry": "E (⊥ c)", "relative_intensity": 16, "raman_active": true, "kinetic_energy": "O 85%"}, {"frequency_cm-1": 471, "symmetry": "E (⊥ c)", "relative_intensity": 21, "raman_active": true, "kinetic_energy": "O 87%"}, {"frequency_cm-1": 480, "symmetry": "E (⊥ c)", "relative_intensity": 5, "raman_active": true, "kinetic_energy": "O 78%"}, {"frequency_cm-1": 500, "symmetry": "E (⊥ c)", "relative_intensity": 11, "raman_active": true, "kinetic_energy": "O 88%"}, {"frequency_cm-1": 516, "symmetry": "A2 (∥ c)", "relative_intensity": 45, "raman_active": false, "kinetic_energy": "O 80%"}, {"frequency_cm-1": 517, "symmetry": "A1", "relative_intensity": null, "raman_active": true, "kinetic_energy": "O 81%"}, {"frequency_cm-1": 540, "symmetry": "A2 (∥ c)", "relative_intensity": 27, "raman_active": false, "kinetic_energy": "O 80%"}, {"frequency_cm-1": 556, "symmetry": "A1", "relative_intensity": null, "raman_active": true, "kinetic_energy": "O 99%"}, {"frequency_cm-1": 561, "symmetry": "E (⊥ c)", "relative_intensity": 47, "raman_active": true, "kinetic_energy": "O 82%"}, {"frequency_cm-1": 639, "symmetry": "E (⊥ c)", "relative_intensity": 100, "raman_active": true, "kinetic_energy": "O 92%", "motion": "stretches Ga–O"}, {"frequency_cm-1": 660, "symmetry": "A2 (∥ c)", "relative_intensity": 75, "raman_active": false, "kinetic_energy": "O 88%", "motion": "stretches Ga–O"}, {"frequency_cm-1": 707, "symmetry": "E (⊥ c)", "relative_intensity": 5, "raman_active": true, "kinetic_energy": "O 90%", "motion": "stretches Ga–O"}, {"frequency_cm-1": 741, "symmetry": "A1", "relative_intensity": null, "raman_active": true, "kinetic_energy": "O 97%", "motion": "stretches Ga–O"}, {"frequency_cm-1": 742, "symmetry": "E (⊥ c)", "relative_intensity": 69, "raman_active": true, "kinetic_energy": "O 89%", "motion": "stretches Ge–O and Ga–O"}, {"frequency_cm-1": 786, "symmetry": "A2 (∥ c)", "relative_intensity": 36, "raman_active": false, "kinetic_energy": "O 86%", "motion": "stretches Ge–O"}, {"frequency_cm-1": 790, "symmetry": "A1", "relative_intensity": null, "raman_active": true, "kinetic_energy": "O 88%", "motion": "stretches Ge–O"}, {"frequency_cm-1": 796, "symmetry": "E (⊥ c)", "relative_intensity": 19, "raman_active": true, "kinetic_energy": "O 90%", "motion": "stretches Ge–O and Ga–O"}, {"frequency_cm-1": 822, "symmetry": "A2 (∥ c)", "relative_intensity": 0, "raman_active": false, "kinetic_energy": "O 94%", "motion": "stretches Ge–O and Ga–O"}, {"frequency_cm-1": 834, "symmetry": "A1", "relative_intensity": null, "raman_active": true, "kinetic_energy": "O 93%", "motion": "stretches Ge–O and Ga–O"}]}, "structure": {"cell": {"a": 8.38, "c": 5.13}, "sites": [["Sr", "3e", 0.4284, 0, 0], ["Ga", "3f", 0.7548, 0, 0.5], ["Ge", "2d", "1/3", "2/3", 0.4715], ["Sb", "1a", 0, 0, 0], ["O", "2d", "1/3", "2/3", 0.8059], ["O", "6g", 0.0897, 0.2187, 0.769], ["O", "6g", 0.16, 0.6974, 0.3239]], "relaxed_in": "r²SCAN", "starting_structure": "a calculated one from the Materials Cloud three-dimensional crystals database, as copied in the data set Massive Atomic Diversity"}, "ground_state": {"method": "r²SCAN", "program": "dft", "energy_above_hull_meV_per_atom": 0, "magnetic_order": "none"}, "notes_on_the_results": {"notes": ["The Born charges, as means over directions and each element's atoms, are 2.52 for Sr, 2.91 for Ga, 3.08 for Ge, 4.42 for Sb and −1.92 for O. A line's dipole needn't follow from the mean Born charges, since their principal values run from −2.70 to −1.43 for O."]}, "run_times": {"this_property": ["r²SCAN DFPT Γ-point phonons, permittivity and Born charges with their ground state (23 atoms, 36 k-points, further k-points of its own for the field's response): 70 s on 16 vCPUs (AMD EPYC)."]}}